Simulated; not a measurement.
{"material": "P4₂/mnm RuO₂(110) on P-6m2 WN(10-10)", "family": "joints between two conductors", "design": {"substrate": "WN", "film": "RuO2", "fit": 1}, "method": "One abrupt interface between two stoichiometric slabs in vacuum, at 0 K, with the film strained to the substrate. Indices are on the axes of each space group's standard setting. Each crystal was relaxed beforehand in r²SCAN+rVV10 in VASP. The learned potential PET-MAD ranked its faces and endings, and with D3 chose the arrangement, and but for magnetic metals and some other magnets set the film's thinning and inner displacements and each slab's far face, which DFT holds as they are. r²SCAN+rVV10 in our DFT code (PAW, 480 eV, dipole correction) relaxed up to 6 Å on each side of the interface, and the same atoms of each slab alone, for up to three pairs of endings. The values are those of the pair with the highest work of separation less the cost of its two cuts, which is the potential's less what the bare slabs gain in DFT.", "check_against_measurements": {"summary": "The works were compared with published values for 30 pairs. The 6 pairs of solid elements, whose values rest on estimated surface energies, were 0.27 J/m² off (root mean square), but the 24 of a metal on a carbide, nitride or boride, mostly measured as liquid drops and then raised by 28% (the median by which the solid metals' calculated surface energies exceed their liquids' measured surface tensions), were 1.3 J/m² too high on average, and their differences hardly beat predicting none (1.15 against 1.26 J/m²). The work functions of 41 faces, nearly all of elements, were 0.31 eV off, and 0.11 eV too low on average. Works between other compounds, and the distance, are unchecked. About a fifth of the library was added after this comparison: most of its magnets, ordered alloys and semimetals, every crystal of over 24 atoms, and those with Pr, Nd or a noble gas.", "properties": {"work of separation": {"bar": "missed, with an error in a change of 1.18 J/m², against a bar of 0.45 and 1.44 for predicting no change", "least_change_taken_as_resolved": "1.45 J/m²"}, "contact potential": {"bar": "missed, with an error in a change of 0.41 eV, against a bar of 0.30 and 0.82 for predicting no change", "least_change_taken_as_resolved": "0.45 eV"}}}, "warnings": ["Nothing tests how far the two crystals would react in time, or whether this interface could be grown. Other faces, endings or oxygen contents can give very different values."], "substrate": {"formula": "WN", "space_group": "P-6m2", "lattice_lengths_A": [2.845, 2.845, 2.888], "face": "(10-10)", "cells_in_the_ending": 1, "outer_planes_before_relaxing": "N, W at 0.8 Å, N at 2.5 Å", "on_the_relaxed_bare_face": "each element's outermost atom lies at a depth of 0.0 Å for N and 0.7 Å for W", "bare_work_function_eV": 5.08}, "film": {"formula": "RuO2", "space_group": "P4_2/mnm", "lattice_lengths_A": [4.469, 4.469, 3.11], "face": "(110)", "cells_in_the_ending": 1, "outer_planes_before_relaxing": "O, Ru₂O₂ at 1.2 Å, O at 2.5 Å", "on_the_relaxed_bare_face": "each element's outermost atom lies at a depth of 0.0 Å for O and 1.0 Å for Ru", "note": "The lattice lengths are the unstrained crystal's, and the bare levels the strained film's.", "bare_work_function_eV": 5.52}, "fit": "2 cells of RuO₂(110) on 5 of WN(10-10), with [001] along [2-423], in 41.1 Å² and 98 atoms; the film is strained by +2.9% and +1.5% in the plane and −0.9% along its normal", "values": {"work_of_separation_J_per_m2": 1.9, "shortest_distance_across_A": 1.8, "contact_potential_eV": 0.44}, "standard_errors": {}, "definitions": {"work_of_separation_J_per_m2": "The energy to part the interface into two relaxed slabs, with the film still strained.", "shortest_distance_across_A": "The shortest distance between an atom of the substrate and one of the film.", "contact_potential_eV": "The film's work function less the substrate's, on the bare faces that join."}, "search": ["the learned potential PET-MAD, with D3's dispersion, relaxed 32 placings, and has a work of separation of 1.47 J/m² for this one", "WN ends, before relaxing and in one cell of its face, in N, W at 0.8 Å, N at 2.5 Å", "RuO₂ ends, before relaxing and in one cell of its face, in O, Ru₂O₂ at 1.2 Å, O at 2.5 Å"], "other_endings": [], "bonding": "shortest distance across 1.80 Å (O–W, the film's atom first); contacts within 1.17 times their covalent radii and 0.7 Å of both atoms' shortest: O–W 4.9 per nm² at 1.80 Å", "structure": {"cell_A": [[-5.69, 2.888, 0.0], [-2.845, -5.776, 0.0], [0.0, 0.0, 38.4]], "symbols": "W N W N W N W N W N W N W N W N W N W N W N W N W N W N W N W N W N W N W N W N W N W N W N W N W N O Ru Ru O O O O Ru Ru O O O O Ru Ru O O O O Ru Ru O O O O Ru Ru O O O O Ru Ru O O O O Ru Ru O O O O Ru Ru O O O", "substrate_atoms": 50, "positions_from_the_learned_potential_A": [[-5.69, -2.89, 6.94], [-4.27, -1.45, 7.65], [-4.27, -2.89, 9.3], [-2.85, -1.44, 10.15], [-5.69, -2.89, 11.78], [-4.27, -1.44, 12.6], [-4.25, -2.89, 14.24], [-2.84, -1.45, 15.04], [-5.76, -2.95, 17.85], [-4.25, -1.5, 17.45], [-5.69, -0.0, 6.94], [-4.27, 1.44, 7.65], [-4.27, -0.0, 9.3], [-5.69, -4.33, 10.15], [-5.69, -0.0, 11.78], [-4.27, 1.44, 12.6], [-4.28, -0.01, 14.24], [-2.85, 1.36, 15.01], [-5.69, -0.0, 16.69], [-4.34, 1.34, 17.54], [-2.84, -2.89, 6.94], [-1.42, -1.45, 7.65], [-1.42, -2.89, 9.3], [-5.69, 1.45, 10.15], [-2.84, -2.89, 11.78], [-1.42, -1.44, 12.6], [-7.09, 0.0, 14.24], [-5.67, 1.41, 15.01], [-2.86, -2.92, 16.7], [-1.44, -1.39, 17.44], [-2.84, -0.0, 6.94], [-4.27, -4.33, 7.65], [-1.42, -0.0, 9.3], [-2.85, -4.33, 10.15], [-2.84, 0.0, 11.78], [-4.27, -4.33, 12.6], [-1.44, -0.0, 14.24], [-2.83, -4.25, 15.01], [-2.83, 0.02, 16.7], [-4.27, -4.34, 17.36], [-5.69, 2.89, 6.94], [-7.11, -1.45, 7.65], [-7.11, -2.89, 9.3], [-5.69, -1.44, 10.15], [-8.53, -2.89, 11.78], [-7.11, -1.44, 12.6], [-7.11, -2.89, 14.19], [-5.7, -1.41, 15.01], [-8.44, -2.84, 17.85], [-7.03, -1.34, 17.53], [-4.26, -0.72, 31.46], [-5.68, -3.61, 30.24], [-5.69, 0.0, 30.41], [-4.8, 1.8, 30.38], [-6.56, -1.81, 30.38], [-4.26, -0.73, 29.13], [-5.69, -3.62, 28.38], [-4.26, -0.73, 27.2], [-7.11, -2.89, 27.18], [-6.24, -1.11, 27.19], [-5.13, 1.1, 27.19], [-5.69, -3.62, 25.98], [-4.26, -0.73, 25.27], [-5.68, -3.61, 24.06], [-5.68, -0.01, 24.06], [-4.81, 1.77, 24.05], [-6.56, -1.79, 24.05], [-4.27, -0.74, 22.87], [-5.65, -3.58, 22.11], [-4.26, -0.74, 21.01], [-7.11, -2.89, 20.96], [-6.26, -1.09, 20.9], [-5.11, 1.08, 20.9], [-5.62, -3.35, 19.6], [-1.42, -2.16, 31.46], [-2.84, -5.06, 30.24], [-2.84, -1.44, 30.41], [-1.96, 0.36, 30.38], [-3.72, -3.25, 30.38], [-1.42, -2.17, 29.13], [-2.84, -5.06, 28.38], [-1.42, -2.17, 27.2], [-4.26, -4.34, 27.18], [-3.39, -2.56, 27.19], [-2.29, -0.34, 27.19], [-2.84, -5.06, 25.98], [-1.42, -2.17, 25.27], [-2.84, -5.06, 24.06], [-2.84, -1.45, 24.07], [-1.97, 0.33, 24.06], [-3.71, -3.23, 24.06], [-1.42, -2.16, 22.87], [-2.87, -5.09, 22.11], [-1.41, -2.16, 21.01], [-4.26, -4.34, 20.93], [-3.36, -2.56, 20.88], [-2.31, -0.34, 20.88], [-2.91, -5.32, 19.6]], "relaxed_positions_A": [[-5.69, -2.89, 6.94], [-4.27, -1.45, 7.65], [-4.27, -2.89, 9.3], [-2.85, -1.44, 10.15], [-5.69, -2.89, 11.78], [-4.27, -1.44, 12.6], [-4.26, -2.89, 14.25], [-2.84, -1.44, 15.03], [-5.77, -2.93, 17.82], [-4.26, -1.48, 17.43], [-5.69, -0.0, 6.94], [-4.27, 1.44, 7.65], [-4.27, -0.0, 9.3], [-5.69, -4.33, 10.15], [-5.69, 0.0, 11.78], [-4.27, 1.44, 12.6], [-4.28, 0.01, 14.22], [-2.86, 1.37, 15.03], [-5.69, -0.0, 16.67], [-4.33, 1.34, 17.47], [-2.84, -2.89, 6.94], [-1.42, -1.45, 7.65], [-1.42, -2.89, 9.3], [-5.69, 1.45, 10.15], [-2.84, -2.89, 11.78], [-1.42, -1.44, 12.6], [-7.1, -0.01, 14.22], [-5.69, 1.39, 15.03], [-2.86, -2.88, 16.67], [-1.43, -1.41, 17.43], [-2.84, -0.0, 6.94], [-4.27, -4.33, 7.65], [-1.42, -0.0, 9.3], [-2.85, -4.33, 10.15], [-2.84, 0.0, 11.78], [-4.27, -4.33, 12.6], [-1.43, 0.0, 14.25], [-2.83, -4.26, 15.03], [-2.83, -0.0, 16.67], [-4.27, -4.33, 17.34], [-5.69, 2.89, 6.94], [-7.11, -1.45, 7.65], [-7.11, -2.89, 9.3], [-5.69, -1.44, 10.15], [-8.53, -2.89, 11.78], [-7.11, -1.44, 12.6], [-7.11, -2.89, 14.22], [-5.69, -1.39, 15.03], [-8.44, -2.85, 17.82], [-7.05, -1.34, 17.47], [-4.27, -0.72, 31.39], [-5.68, -3.61, 30.16], [-5.69, 0.0, 30.34], [-4.8, 1.8, 30.31], [-6.56, -1.8, 30.31], [-4.26, -0.72, 29.06], [-5.69, -3.61, 28.3], [-4.26, -0.72, 27.13], [-7.11, -2.89, 27.11], [-6.24, -1.11, 27.12], [-5.13, 1.1, 27.12], [-5.69, -3.61, 25.91], [-4.26, -0.73, 25.19], [-5.69, -3.62, 23.99], [-5.69, -0.0, 23.99], [-4.82, 1.77, 23.99], [-6.56, -1.77, 23.99], [-4.27, -0.73, 22.8], [-5.66, -3.58, 22.07], [-4.26, -0.73, 20.93], [-7.11, -2.89, 20.9], [-6.26, -1.1, 20.84], [-5.11, 1.09, 20.84], [-5.59, -3.36, 19.55], [-1.42, -2.16, 31.39], [-2.84, -5.05, 30.16], [-2.84, -1.44, 30.34], [-1.96, 0.36, 30.31], [-3.72, -3.25, 30.31], [-1.42, -2.17, 29.06], [-2.84, -5.06, 28.3], [-1.42, -2.17, 27.13], [-4.26, -4.33, 27.11], [-3.39, -2.55, 27.12], [-2.29, -0.34, 27.12], [-2.84, -5.06, 25.91], [-1.42, -2.17, 25.19], [-2.84, -5.06, 23.99], [-2.84, -1.45, 23.99], [-1.98, 0.33, 23.99], [-3.7, -3.22, 23.99], [-1.41, -2.16, 22.8], [-2.87, -5.09, 22.07], [-1.42, -2.16, 20.93], [-4.26, -4.33, 20.9], [-3.37, -2.57, 20.83], [-2.32, -0.33, 20.83], [-2.94, -5.31, 19.55]], "largest_force_eV_per_A": 0.064}, "run_times": ["structure search with the learned potential PET-MAD and D3 (98 atoms): 122 s on 16 vCPUs (Intel Xeon).", "r²SCAN+rVV10 relaxation of a slab in our DFT code, 3 runs (48 to 98 atoms): 68 to 397 s each on 16 vCPUs (Intel Xeon).", "r²SCAN+rVV10 single point of a slab in our DFT code, 3 runs (48 to 98 atoms): 65 to 188 s each on 16 vCPUs (Intel Xeon)."]}